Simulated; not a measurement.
{"formula": "Sb2Si3O9", "space_group": "P6_3/m", "property": "refractive index and optical absorption", "method": {"name": "r²SCAN+rVV10 by independent particles, moved to HSE06's gap, without excitons, local fields, phonons or spin–orbit coupling", "program": "dft", "known_error": "In our tests on 54 crystals with direct gaps over 1.2 eV, it missed the refractive index measured below the gap by 3% on average, while Abbe numbers were about a quarter too high, and absorption near the edge was often only half the measured."}, "notes": ["Local fields would lower the index and the absorption most for light polarised perpendicular to its layers. In our tests on four layered semiconductors, that index less the one within the layers was 0.2 to 0.6 too high, so a large birefringence may be half the real one, and a small one many times too small or of the wrong sign. If p, d or f levels of Sb form a band edge, spin–orbit coupling mixes them, which can brighten a weak or forbidden transition, though not one that parity forbids, and can shrink the spread between polarisations.", "Coordinates of k are in the reciprocal axes of the conventional cell.", "The remaining notes are on the crystal's structure and ground state.", "The gap in r²SCAN+rVV10 is typically 20 to 30% too narrow, by our tests."], "structure": {"cell": {"a": 6.879, "c": 9.147}, "sites": [["Sb", "4f", "1/3", "2/3", 0.0188], ["Si", "6h", 0.2799, 0.0753, 0.25], ["O", "6h", 0.0656, 0.8189, 0.25], ["O", "12i", 0.0995, 0.678, 0.6038]], "relaxed_in": "r²SCAN+rVV10", "starting_structure": "a calculated one from the Materials Project"}, "values": {"refractive_index_at_long_wavelengths": 1.79, "electronic_permittivity": 3.2, "refractive_index_at_589_nm": 1.81, "refractive_index_at_589_nm_by_polarisation": {"across c": 1.84, "along c": 1.76}, "birefringence_at_long_wavelengths": 0.068, "birefringence_at_589_nm": 0.075, "abbe_number": 42, "onset_of_direct_absorption_at_1_per_μm_eV": 6.05, "onset_above_band_gap_eV": 0.56, "onset_of_direct_absorption_at_10_per_μm_eV": 6.58, "direct_absorption_at_589_nm_per_μm": 0, "efficiency_of_an_ideal_solar_cell_0.5_μm_thick_by_direct_absorption_percent": 0.0}, "ground_state": {"method": "r²SCAN+rVV10", "program": "dft", "energy_above_hull_meV_per_atom": 0, "magnetic_order": "none"}, "notes_on_the_results": {"notes": ["Every transition is moved up by 0.85 eV, which makes the least direct gap 5.75 eV, as in HSE06. The band gap in HSE06 is 5.49 eV, and without phonons nothing is absorbed between the two.", "The transition across r²SCAN+rVV10's least direct gap, at a point near k = (0.31, 0.08, 0), is weak: its Kane energy 2|p|²/m is 0.05 eV, as a mean over polarisations (0.00 across c and 0.15 along c). The first transition at that point whose mean Kane energy is 1 eV or more lies 1.15 eV higher.", "Some polarisation reaches 1 per μm at 5.77 eV, and at 6.51 eV all of them do, a spread of 0.75 eV. By axis, it is first reached at 6.51 eV across c and 5.77 eV along c. In between, the strongest absorption falls back to 0.87 per μm, at 5.95 eV.", "Up to 13 eV, the mean ε₂, smoothed, has peaks of 5.0 at 6.9 eV, 4.5 at 7.8 eV and 2.8 at 9.8 eV.", "The onsets share the error of HSE06's gap. In our tests on crystals other than halides to which it gave 4 to 6 eV, HSE06 missed 14 measured band gaps by 0.4 eV on average, nearly always too narrow, and 28 edges of absorption by as much, either way."]}, "run_times": {"this_property": ["HSE06 single point with band energies (28 atoms, 18 k-points, bands at 2 k-points): 22 s on 16 vCPUs (AMD EPYC).", "r²SCAN+rVV10 single point with independent-particle optics, 2 runs (28 atoms, 48 k-points): 36 s (1 k-point for the optics, 52 empty bands) and 11 min (82 empty bands) on 4 vCPUs (AMD EPYC).", "Together these used 54 vCPU-minutes."]}}